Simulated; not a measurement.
{"formula": "Mg3(BO3)(OH)2F", "space_group": "Pm", "property": "spin–orbit splittings at the band edges", "method": {"name": "r²SCAN with spin–orbit coupling", "program": "dft", "known_error": "In our tests on 11 semiconductors with no atom heavier than tellurium, r²SCAN's split-off energies were typically 5% under the measured ones (in Carrier and Wei, arXiv:cond-mat/0403409), while its gaps are usually too narrow, and its spin splittings have had only one test against measurement (Sakano et al., arXiv:1205.3005)."}, "notes": ["The bands, and so the gap, were made self-consistent with spin–orbit coupling, with no atom moved.", "Coordinates of k are in the reciprocal axes of the conventional cell.", "The remaining notes are on the crystal's structure and ground state.", "The gap in r²SCAN is typically 20 to 30% too narrow, by our tests."], "structure": {"cell": {"a": 8.925, "b": 3.117, "c": 8.943, "beta": 119.62}, "sites": [["Mg", "1a", 0, 0, 0], ["Mg", "1a", 0.2864, 0, 0.5927], ["Mg", "1a", 0.5921, 0, 0.3061], ["Mg", "1b", 0.255, 0.5, 0.9351], ["Mg", "1b", 0.659, 0.5, 0.6262], ["Mg", "1b", 0.9706, 0.5, 0.345], ["H", "1a", 0.4889, 0, 0.9882], ["H", "1a", 0.5988, 0, 0.7953], ["H", "1a", 0.788, 0, 0.1234], ["H", "1b", 0.7785, 0.5, 0.9519], ["B", "1a", 0.9607, 0, 0.6346], ["B", "1b", 0.2943, 0.5, 0.3001], ["O", "1a", 0.0275, 0, 0.5232], ["O", "1a", 0.0723, 0, 0.811], ["O", "1a", 0.4259, 0, 0.0495], ["O", "1a", 0.5364, 0, 0.6721], ["O", "1a", 0.7835, 0, 0.5673], ["O", "1a", 0.9113, 0, 0.174], ["O", "1b", 0.183, 0.5, 0.124], ["O", "1b", 0.2286, 0.5, 0.4122], ["O", "1b", 0.4713, 0.5, 0.3639], ["O", "1b", 0.8322, 0.5, 0.8816], ["F", "1b", 0.3224, 0.5, 0.7535], ["F", "1b", 0.7188, 0.5, 0.2708]], "relaxed_in": "r²SCAN", "starting_structure": "a calculated one from the Materials Project"}, "values": {"r²SCAN_gap_without_the_coupling_eV": 4.58, "r²SCAN_gap_with_the_coupling_eV": 4.58, "valence_top_at": "zone-boundary point k = (0, 0.5, 0.5)", "conduction_bottom_at": "Γ", "valence_spin_splitting_meV": 0, "valence_spin_splitting_coefficient_α_eV_Å": "under 0.05", "conduction_spin_splitting_meV": 0, "conduction_spin_splitting_coefficient_α_eV_Å": "under 0.05"}, "ground_state": {"method": "r²SCAN", "program": "dft", "energy_above_hull_meV_per_atom": 0, "magnetic_order": "none"}, "notes_on_the_results": {"notes": ["Without the coupling, neither edge is a threefold level that lies clear of the other bands, so no split-off energy is given.", "Spins at the valence edge: the band's two branches lie within 1 meV of each other. Near the zone-boundary point k = (0, 0.5, 0.5) they have no splitting that is linear in k, or one with a coefficient under 0.05 eV Å.", "Spins at the conduction edge: the band's two branches lie within 1 meV of each other. Near Γ they have no splitting that is linear in k, or one with a coefficient under 0.05 eV Å."]}, "run_times": {"this_property": ["r²SCAN+SOC single point with band energies (24 atoms, 48 k-points, with a search for the band edges over many further k-points): 82 s on 16 vCPUs (Intel Xeon)."]}}